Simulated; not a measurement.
{"formula": "La6C2NCl3", "space_group": "C2/m", "property": "Bader charges", "method": {"name": "r²SCAN, with Bader's analysis of the density", "program": "our DFT code", "known_error": "In our tests on over 100 crystals, our DFT code's and VASP's mean charges of an element differed by 0.01 e in the median, and by about 0.3 e at most, in perchlorates, where our DFT code's match a calculation with all the electrons."}, "notes": ["A Bader charge is not an oxidation state: in a salt it's usually smaller, and in an alloy it also counts how the atoms share the space.", "Our own script averages the atoms' charges, and gives any maximum of the density on a bond between two like atoms of a non-metal or metalloid to those atoms.", "Electrons between the atoms, as in an electride, count as an atom's unless the density has a maximum there."], "structure": {"cell": {"a": 6.611, "b": 11.449, "c": 7.642, "beta": 106.77}, "sites": [["La", "4i", 0.2659, 0, 0.8075], ["La", "8j", 0.229, 0.165, 0.1919], ["C", "4g", 0, 0.3337, 0], ["N", "2a", 0, 0, 0], ["Cl", "2d", 0, 0.5, 0.5], ["Cl", "4h", 0, 0.1696, 0.5]], "relaxed_in": "r²SCAN", "starting_structure": "a calculated one from the Alexandria database"}, "values": {"mean_charges_e": {"La": 1.45, "C": -2.09, "N": -1.86, "Cl": -0.88}, "mean_basin_volumes_Å3": {"La": 23.3, "C": 19.1, "N": 16.1, "Cl": 27.6}}, "ground_state": {"method": "r²SCAN", "program": "our DFT code", "energy_above_hull_meV_per_atom": 0, "magnetic_order": "none"}, "run_times": {"this_property": ["Our DFT code, r²SCAN single point with Bader charges (12 atoms, 360 k-points): 20 s on 16 vCPUs (Intel Xeon)."]}}